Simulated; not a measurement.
{"formula": "Li2CuTaS4", "space_group": "Pmn2_1", "property": "refractive index and optical absorption", "method": {"name": "r²SCAN by independent particles, moved to HSE06's gap, without excitons, local fields, phonons or spin–orbit coupling", "program": "dft", "known_error": "In our tests on 54 crystals with direct gaps over 1.2 eV, it missed the refractive index measured below the gap by 3% on average, while Abbe numbers were about a quarter too high, and absorption near the edge was often only half the measured."}, "notes": ["The onsets share the error of HSE06's gap. In our tests on nine compounds of Cu with an early transition metal, HSE06 was usually too wide, by 0.3 eV on average, and in two such oxides of Ag it was within 0.25.", "Coordinates of k are in the reciprocal axes of the conventional cell.", "The remaining notes are on the crystal's structure and ground state.", "r²SCAN puts Cu's and Ag's filled d levels too high, so such a compound's gap is typically 0.6 to 1.1 eV too narrow, and can close."], "values": {"refractive_index_at_long_wavelengths": 2.43, "electronic_permittivity": 5.9, "refractive_index_at_589_nm": 2.68, "refractive_index_at_589_nm_by_polarisation": {"along a": 2.81, "along b": 2.46, "along c": 2.76}, "birefringence_at_long_wavelengths": 0.212, "birefringence_at_589_nm": 0.349, "abbe_number": 5.5, "onset_of_direct_absorption_at_1_per_μm_eV": 2.85, "onset_above_band_gap_eV": 0.09, "onset_of_direct_absorption_at_10_per_μm_eV": 2.92, "direct_absorption_at_589_nm_per_μm": 0, "efficiency_of_an_ideal_solar_cell_0.5_μm_thick_by_direct_absorption_percent": 6.3}, "structure": {"cell": {"a": 7.598, "b": 6.832, "c": 6.351}, "sites": [["Li", "4b", 0.2495, 0.1688, 0], ["Cu", "2a", 0, 0.3426, 0.4969], ["Ta", "2a", 0, 0.6652, 0.002], ["S", "2a", 0, 0.3549, 0.1351], ["S", "2a", 0, 0.6529, 0.6439], ["S", "4b", 0.2496, 0.1765, 0.6113]], "relaxed_in": "r²SCAN", "starting_structure": "a calculated one from the Alexandria database"}, "ground_state": {"method": "r²SCAN", "program": "dft", "energy_above_hull_meV_per_atom": 41, "magnetic_order": "none"}, "notes_on_the_results": {"notes": ["Every transition is moved up by 0.84 eV, which makes the least direct gap 2.75 eV, as in HSE06. That is also its band gap.", "The transition across r²SCAN's least direct gap, at the zone-boundary point k = (0, 0.5, 0), is forbidden or nearly so: its Kane energy 2|p|²/m is under 0.01 eV. The first transition at that point whose mean Kane energy is 1 eV or more lies 0.44 eV higher.", "Some polarisation reaches 1 per μm at 2.84 eV, and at 2.93 eV all of them do, a spread of 0.09 eV. By axis, it is first reached at 2.93 eV along a, 2.89 eV along b and 2.84 eV along c.", "Up to 10 eV, the mean ε₂, smoothed by 0.1 eV, has peaks of 8.9 at 3.2 eV, 5.8 at 4.0 eV and 5.3 at 7.1 eV.", "Sunlight (AM1.5G) offers 3.5 mA/cm² above the band gap of 2.75 eV, of which a film 500 nm thick on a mirror, with no reflection at its front, absorbs 2.8. With only the radiative loss of a perfect absorber with that gap, a film's efficiency would be 6.3%."]}, "run_times": {"this_property": ["HSE06 single point with band energies (16 atoms, 36 k-points, bands at 8 k-points): 30 s on 16 vCPUs (Intel Xeon).", "r²SCAN single point with independent-particle optics (16 atoms, 54 k-points, 136 bands, k·p interpolation between the k-points): 83 s on 4 vCPUs (Intel Xeon).", "r²SCAN single point with independent-particle optics (16 atoms, 54 k-points, 1 k-point for the optics, 37 empty bands): 37 s on 4 vCPUs (Intel Xeon).", "Together these used 16 vCPU-minutes."]}}